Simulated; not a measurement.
{"formula": "Y6PtI10", "space_group": "P-1", "property": "spin–orbit splittings at the band edges", "method": {"name": "r²SCAN with spin–orbit coupling", "program": "dft", "known_error": "In our tests on 11 semiconductors with no atom heavier than tellurium, r²SCAN's split-off energies were typically 5% under the measured ones (in Carrier and Wei, arXiv:cond-mat/0403409), while its gaps are usually too narrow, and its spin splittings have had only one test against measurement (Sakano et al., arXiv:1205.3005)."}, "notes": ["The bands, and so the gap, were made self-consistent with spin–orbit coupling, with no atom moved.", "The crystal has an inversion, which with time reversal keeps every level twofold, so no band's spins are split.", "Coordinates of k are in the reciprocal axes of the conventional cell."], "caution": "The crystal's structure or ground state is in some doubt; see the notes after the results.", "values": {"r²SCAN_gap_without_the_coupling_eV": 0.78, "r²SCAN_gap_with_the_coupling_eV": 0.74, "valence_top_at": "zone-boundary point k = (0.5, 0, 0)", "conduction_bottom_at": "zone-boundary point k = (0, 0, 0.5)", "valence_spin_splitting_meV": 0, "valence_spin_splitting_coefficient_α_eV_Å": 0, "conduction_spin_splitting_meV": 0, "conduction_spin_splitting_coefficient_α_eV_Å": 0}, "structure": {"cell": {"a": 7.602, "b": 9.576, "c": 9.594, "alpha": 107.6, "beta": 97.14, "gamma": 105.14}, "sites": [["Y", "2i", 0.0272, 0.7082, 0.9114], ["Y", "2i", 0.1152, 0.039, 0.7539], ["Y", "2i", 0.3566, 0.1293, 0.169], ["Pt", "1a", 0, 0, 0], ["I", "2i", 0.0881, 0.3733, 0.8149], ["I", "2i", 0.2117, 0.732, 0.6416], ["I", "2i", 0.2698, 0.0903, 0.4679], ["I", "2i", 0.3657, 0.4629, 0.2773], ["I", "2i", 0.4512, 0.8119, 0.0941]], "relaxed_in": "r²SCAN+rVV10", "starting_structure": "a calculated one from the Materials Project"}, "ground_state": {"method": "r²SCAN+rVV10", "program": "dft", "energy_above_hull_meV_per_atom": 0, "magnetic_order": "none"}, "notes_on_the_results": {"notes": ["Without the coupling, the valence edge at the zone-boundary point k = (0.5, 0, −0.5) has three levels within 455 meV. With it, the second pair of levels there lies 287 meV lower than the first, and the third 634 meV lower. The closest fit to one threefold level has a split-off energy of 376 meV. That doesn't count as a value, since levels so far apart may be unrelated, and fit by chance.", "Without the coupling, the conduction edge isn't a threefold level that lies clear of the other bands, so it gets no split-off energy.", "The remaining notes are on the crystal's structure and ground state.", "In our tests on compounds of Rh, Ir, Pd, Pt or Au with oxygen or a halogen, so narrow a gap in r²SCAN+rVV10 was typically 45 to 65% narrower than HSE06's, which may itself be too wide."]}, "run_times": {"this_property": ["r²SCAN single point (17 atoms, 18 k-points): 23 s on 4 vCPUs (AMD EPYC).", "r²SCAN single point (17 atoms, 80 k-points): 20 s on 16 vCPUs (AMD EPYC).", "r²SCAN single point with band energies, 3 runs (17 atoms, 36 k-points): from 16 s (bands at 30 k-points) to 39 s (bands at 150 k-points) on 16 vCPUs (AMD EPYC), summing to 86 s.", "r²SCAN+SOC single point with band energies (17 atoms, 36 k-points, with a search for the band edges over many further k-points): 66 s on 16 vCPUs (AMD EPYC).", "Together these used 47 vCPU-minutes."]}}